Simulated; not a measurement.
{"formula": "C13H8AgF3N4O3S2", "space_group": "P-1", "property": "band gap", "method": {"name": "HSE06, without phonons or spin–orbit coupling, but for the values that name the coupling", "program": "dft", "known_error": "In our tests on 80 compounds of Cu or Ag, HSE06 missed the measured gap by 0.35 eV on average, and was usually too narrow."}, "notes": ["Coordinates of k are in the reciprocal axes of the conventional cell."], "values": {"band_gap_eV": 2.83, "gap_type": "direct", "valence_top_at": "zone-boundary point k = (0, 0.5, 0.5)", "conduction_bottom_at": "zone-boundary point k = (0, 0.5, 0.5)", "least_direct_gap_eV": 2.83, "band_gap_with_spin_orbit_eV": 2.81}, "structure": {"cell": {"a": 6.378, "b": 10.561, "c": 11.235, "alpha": 83.86, "beta": 90.35, "gamma": 85.07}, "sites": [["Ag", "1a", 0, 0, 0], ["Ag", "1g", 0, 0.5, 0.5], ["C", "2i", 0.0931, 0.2794, 0.0857], ["C", "2i", 0.2196, 0.636, 0.8269], ["C", "2i", 0.2346, 0.091, 0.5802], ["C", "2i", 0.2689, 0.512, 0.2744], ["C", "2i", 0.2981, 0.2181, 0.0592], ["C", "2i", 0.386, 0.2355, 0.9455], ["C", "2i", 0.3903, 0.9148, 0.8767], ["C", "2i", 0.3944, 0.5987, 0.7521], ["C", "2i", 0.3968, 0.6461, 0.6313], ["C", "2i", 0.4144, 0.1408, 0.1493], ["C", "2i", 0.4164, 0.8242, 0.0728], ["C", "2i", 0.4308, 0.3875, 0.4361], ["C", "2i", 0.4345, 0.4829, 0.2004], ["O", "2i", 0.0283, 0.1186, 0.7767], ["O", "2i", 0.1322, 0.7777, 0.4111], ["O", "2i", 0.1747, 0.3068, 0.6739], ["N", "2i", 0.0318, 0.6476, 0.9917], ["N", "2i", 0.2083, 0.6, 0.9422], ["N", "2i", 0.2652, 0.4645, 0.3903], ["N", "2i", 0.3053, 0.8984, 0.9856], ["H", "2i", 0.1321, 0.5734, 0.2401], ["H", "2i", 0.27, 0.7096, 0.5879], ["H", "2i", 0.3011, 0.2926, 0.8719], ["H", "2i", 0.2963, 0.9761, 0.8099], ["H", "2i", 0.3426, 0.8135, 0.1596], ["H", "2i", 0.3551, 0.1221, 0.2391], ["H", "2i", 0.4264, 0.5208, 0.1069], ["H", "2i", 0.423, 0.3513, 0.5297], ["S", "2i", 0.0057, 0.7358, 0.7711], ["S", "2i", 0.0551, 0.1967, 0.6638], ["F", "2i", 0.1733, 0.9726, 0.588], ["F", "2i", 0.2393, 0.1356, 0.4641], ["F", "2i", 0.4319, 0.0837, 0.6242]], "relaxed_in": "r²SCAN+rVV10", "starting_structure": "a measured one from the Crystallography Open Database"}, "ground_state": {"method": "r²SCAN+rVV10", "program": "dft", "energy_above_hull_meV_per_atom": 316, "band_gap_eV": 1.74, "magnetic_order": "none"}, "notes_on_the_results": {"notes": ["The valence bands are as high at Γ, to within 0.01 eV.", "The gap with spin–orbit coupling is HSE06's, less the 0.02 eV that the coupling takes from the gap in r²SCAN on this structure.", "The remaining notes are on the crystal's structure and ground state.", "Its volume ends 6% smaller than in the measured structure from which it began. The calculation leaves out thermal and zero-point expansion."]}, "run_times": {"this_property": ["HSE06 single point with band energies (68 atoms, 12 k-points, bands at 4 k-points): 50 s on 32 vCPUs (AMD EPYC).", "r²SCAN single point, 2 runs (68 atoms): 10 s (12 k-points) and 18 s (60 k-points) on 16 vCPUs (AMD EPYC).", "r²SCAN single point with band energies, 2 runs (68 atoms, 12 k-points): 20 s (bands at 22 k-points) and 40 s (bands at 61 k-points) on 16 vCPUs (AMD EPYC).", "r²SCAN+SOC single point with band energies (68 atoms, 12 k-points, with a search for the band edges over many further k-points): 46 s on 16 vCPUs (AMD EPYC).", "Together these used 62 vCPU-minutes.", "Of these, the runs added for a study of the band edges with spin–orbit coupling (methods run: r²SCAN, r²SCAN+SOC) used 36 vCPU-minutes.", "A calculation may also rest on runs that weren't added for it."]}}